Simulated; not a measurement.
{"formula": "Y3Cu3Ga8", "space_group": "C2/m", "property": "orbital make-up of the electronic states", "method": {"name": "r²SCAN, with Löwdin's projections of the states", "program": "our DFT code", "known_error": "In our tests on 61 crystals, our DFT code and VASP agreed within 0.05 eV on a centre and 1 point on a share nine times in ten, but another choice of orbitals often changes a share by 10 to 60% of itself, and typically moves a centre by 0.1 eV, or by 0.3 for an early metal's d and 0.7 for a metal's p."}, "notes": ["Our DFT code projects the states on free atoms' orbitals, made orthogonal by Löwdin's method, and our own script averages over energy, so counts and shares are approximate.", "A shell's centre is the mean energy of the middle 80% of its filled states, over all its element's atoms, and its marks are the means around their 10% and 90% points. Its count includes its share of the bonds, so a formally empty shell has one too.", "Energies are from the Fermi level, and states are counted down to −12 eV, or −17 for Y 4d, Ga 4s and Ga 4p. A shell may have gaps between its marks, so its centre is a mean and needn't be a level. Weight in a distant band can pull a mark far out, and the centre too.", "Densities of states are of both spins, and are converged to about 5%, except beside narrow peaks and in dips. Those at the Fermi level are averaged over about 0.1 eV, so beside a steep edge they take in its tail.", "The rest of the states lies in shells that aren't named, such as most elements' outer s, or in no orbital, as between the atoms. Most metals' empty p shells aren't projected on, so their neighbours' counts and shares take in part of that weight.", "The d shell of Y is wide enough to take in part of the neighbours' states, so its weight in the filled states and at the Fermi level can be too high."], "caution": "The crystal's structure or ground state is in some doubt; see the notes after the results.", "values": {"filled_shells": {"Y 4d": {"electrons_per_atom": 2.2, "centre_eV": -2.6, "lower_mark_eV": -7.1, "upper_mark_eV": -0.4}, "Cu 3d": {"electrons_per_atom": 9.7, "centre_eV": -3.46, "lower_mark_eV": -4.2, "upper_mark_eV": -2.5}, "Ga 4s": {"electrons_per_atom": 1.1, "centre_eV": -6.75, "lower_mark_eV": -10.0, "upper_mark_eV": -2.2}, "Ga 4p": {"electrons_per_atom": 2.3, "centre_eV": -3.48, "lower_mark_eV": -8.1, "upper_mark_eV": -0.8}}, "states_at_the_fermi_level_per_eV_per_atom": 0.35, "mean_states_per_eV_per_atom_in_ranges_from_the_fermi_level": {"−1.5 to 0 eV": 0.41, "−0.3 to 0 eV": 0.34, "0 to 0.3 eV": 0.36, "0 to 1.5 eV": 0.31}, "shares_at_the_fermi_level_percent": {"Y 4d": 41, "Ga 4p": 36, "Cu 3d": 8, "Ga 4s": 8, "the rest": 6}, "states_at_the_fermi_level_per_eV_per_atom_of_its_element": {"Y 4d": 0.67, "Cu 3d": 0.13, "Ga 4s": 0.049, "Ga 4p": 0.22}}, "structure": {"cell": {"a": 15.521, "b": 4.173, "c": 9.519, "beta": 127.3}, "sites": [["Y", "2a", 0, 0, 0], ["Y", "4i", 0.3065, 0, 0.3143], ["Cu", "2c", 0, 0, 0.5], ["Cu", "4i", 0.345, 0, 0.7055], ["Ga", "4i", 0.1444, 0, 0.8626], ["Ga", "4i", 0.1487, 0, 0.4234], ["Ga", "4i", 0.3448, 0, 0.9594], ["Ga", "4i", 0.5004, 0, 0.3029]], "relaxed_in": "r²SCAN", "starting_structure": "a calculated one from the Alexandria database"}, "ground_state": {"method": "r²SCAN", "program": "our DFT code", "energy_above_hull_meV_per_atom": 58, "magnetic_order": "none"}, "notes_on_the_results": {"notes": ["Within 1.5 eV of the Fermi level the density of states, per eV and atom and averaged over about 0.1 eV, is highest (0.53) at −1.20 eV. Within 1.5 eV of the Fermi level it is lowest (0.27) at +0.70 eV.", "The remaining notes are on the crystal's structure and ground state.", "Another structure of this formula, one built by analogy with a form of Lu₃Cu₃Ga₈, in space group Immm, lies 23 meV per atom below the crystal."]}, "run_times": {"this_property": ["Our DFT code, r²SCAN single point with density of states (14 atoms, 9×9×9 k-mesh, 17×17×17 k-mesh for the density of states): 9.2 min on 16 vCPUs (AMD EPYC)."]}}